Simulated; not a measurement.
{"guest": "F", "face": "Rh(111)", "about": "F in place of Rh, from the face inwards. That bears on whether it gathers at the face of a growing film of Rh, or is buried in it. The face was cut from the crystal with a = 3.81 Å. In r²SCAN+rVV10 a thinner clean slab has a lower magnetic state, which isn't used.", "method": "Plane-wave PAW DFT in VASP 6.6.1, with its usual datasets at 450 eV. rev-vdW-DF2 made the structures, from the proposals of the learned potential PET-MAD. RPBE, BEEF-vdW and r²SCAN+rVV10 are single points on those, with all lengths scaled to each one's own lattice. The face is an ideal one, in a small cell with no other defect, and energies are electronic unless they say otherwise. The slab is Rh54, 10.9 Å thick with its lowest 18 atoms held, in a cell of 0.56 nm² by 24.5 Å. Its k-mesh is 3×3 for structures and 4×4 shifted for energies, which are extrapolated from a Gaussian smearing of 0.2 eV, and have a dipole correction. The slab's runs have no spin, and each state was tested for a magnet from one start in rev-vdW-DF2. Against rev-vdW-DF2's, lengths are +1.2% in RPBE, +1.2% in BEEF-vdW, -0.3% in r²SCAN+rVV10. The guest is counted from HF less ½ H2, in the gas, and the atom that it replaces from solid Rh.", "search": "One Rh atom was replaced in each of 3 of its planes. At each site, PET-MAD relaxed 32 starts up to 1.5 Å off the site, and DFT the lowest one or two that stayed within 2.4 Å of it and left the other atoms on theirs. Any structure in which whole planes of the film had slid was set aside, even if lower, since these values are for the unfaulted film. The guest may be lower between the atoms, on top of the face, or where a neighbour has filled the site, none of which is sought here, and nor is any barrier.", "known_errors": ["Our check against measurements, mostly quoted ones, had only lone atoms in pure metals, with no halogen and only two on a lattice site. It added the interstitials' zero-point energies. For the deepest H's energy against the enthalpy of solution in the bulk, in 14 cases (H), rev-vdW-DF2 was off by a mean 0.11 eV (24% of their mean size), and by 21% in the changes between them, which met our mark. The first figure is 42% in RPBE, 52% in BEEF-vdW and 23% in r²SCAN+rVV10. For the face's state against the deepest, beside the enthalpy of segregation, in 15 cases (C, S, Si and H), rev-vdW-DF2 was off by a mean 0.29 eV (23% of their mean size), and by 56% in the changes between them, which missed our mark. The first figure is 25% in RPBE, 25% in BEEF-vdW and 30% in r²SCAN+rVV10. Those on a lattice site were off by 0.70 eV (50%) and 0.75 eV (79%), against measurements that we had marked beforehand as weak.", "In random samples, the differences between a case's states and tops moved by a mean 0.01 eV (1% of their mean size) and at most 0.10 eV, in 174 cases, with two more k-points each way in rev-vdW-DF2. Lone atoms' formation energies then moved by a mean 0.01 eV (1% of their mean size) and at most 0.14 eV, in 171 cases. The Bader charges' grid wasn't tested.", "Our DFT code, a second code with its own datasets, differed on the energies between states and tops by a mean 0.02 eV (1% of their mean size) and at most 0.14 eV, in 122 cases, and in r²SCAN+rVV10 by a mean 0.02 eV (1% of their mean size) and at most 0.15 eV, in 122 cases. It didn't repeat the formation energies.", "On lattice sites, a larger slab moved those differences in rev-vdW-DF2 by a mean 0.11 eV (13% of their mean size) and at most 0.53 eV, in 18 cases, and the formation energies by a mean 0.09 eV (5% of their mean size) and at most 0.59 eV, in 20 cases.", "Between the atoms, a larger slab moved those differences in rev-vdW-DF2 by a mean 0.08 eV (4% of their mean size) and at most 0.37 eV, in 9 cases, and the formation energies by a mean 0.05 eV (4% of their mean size) and at most 0.20 eV, in 9 cases.", "With three times the starts, on the same potential, 1 of 119 states and 1 of 15 tops were new or over 0.05 eV lower."], "sites": [{"site_under_the_outermost_atoms_Å": 0.0, "the_guest_lies": "beside or over the vacancy, rather than in it", "formation_energy_eV": {"rev-vdW-DF2": 1.14, "RPBE": 1.25, "BEEF-vdW": 1.01, "r²SCAN+rVV10": 1.04, "range": "0.24 eV, 22% of their mean size", "signs": "agree"}, "energy_over_that_at_4.3_Å_eV": {"rev-vdW-DF2": -2.71, "RPBE": -2.78, "BEEF-vdW": -2.66, "r²SCAN+rVV10": -2.74, "range": "0.12 eV, 4% of their mean size", "signs": "agree"}, "in_rev-vdW-DF2": {"move_off_the_site_Å": 2.24, "height_over_the_clean_face's_outermost_atoms_Å": 1.45, "nearest_neighbours_Å": {"Rh": [2.11, 2.11]}, "bader_charge_e": -0.6, "largest_move_of_a_film_atom_Å": 0.05, "it_and_its_neighbours_Å": "F 0.00 0.00 1.45; Rh -1.25 0.88 0.01; Rh 0.14 -1.53 0.01"}}, {"site_under_the_outermost_atoms_Å": 2.2, "the_guest_lies": "in the site", "formation_energy_eV": {"rev-vdW-DF2": 3.6, "RPBE": 3.82, "BEEF-vdW": 3.44, "r²SCAN+rVV10": 3.48, "range": "0.38 eV, 11% of their mean size", "signs": "agree"}, "energy_over_that_at_4.3_Å_eV": {"rev-vdW-DF2": -0.25, "RPBE": -0.21, "BEEF-vdW": -0.23, "r²SCAN+rVV10": -0.3, "range": "0.09 eV, 36% of their mean size", "signs": "agree"}, "in_rev-vdW-DF2": {"move_off_the_site_Å": 0.56, "height_over_the_clean_face's_outermost_atoms_Å": -2.72, "nearest_neighbours_Å": {"Rh": [2.3, 2.31, 2.31, 2.76, 2.76, 2.76, 2.76, 2.77, 2.77]}, "bader_charge_e": -0.66, "largest_move_of_a_film_atom_Å": 0.1, "it_and_its_neighbours_Å": "F 0.00 0.00 -2.72; Rh 1.39 0.80 -4.37; Rh -1.39 0.80 -4.37; Rh 0.00 -1.61 -4.37; Rh 1.35 2.34 -2.15; Rh -1.35 2.34 -2.15; Rh 2.71 0.00 -2.15; Rh -2.71 0.00 -2.15; Rh 1.35 -2.35 -2.15; Rh -1.35 -2.35 -2.15"}}, {"site_under_the_outermost_atoms_Å": 4.3, "the_guest_lies": "in the site", "formation_energy_eV": {"rev-vdW-DF2": 3.85, "RPBE": 4.03, "BEEF-vdW": 3.67, "r²SCAN+rVV10": 3.78, "range": "0.36 eV, 9% of their mean size", "signs": "agree"}, "in_rev-vdW-DF2": {"move_off_the_site_Å": 0.58, "height_over_the_clean_face's_outermost_atoms_Å": -4.53, "nearest_neighbours_Å": {"Rh": [2.32, 2.32, 2.32, 2.76, 2.76, 2.77, 2.77, 2.78, 2.78]}, "bader_charge_e": -0.65, "largest_move_of_a_film_atom_Å": 0.07, "it_and_its_neighbours_Å": "F 0.00 0.00 -4.53; Rh -0.89 0.51 -6.60; Rh -0.90 2.13 -4.33; Rh -2.29 -0.28 -4.33; Rh 0.47 1.28 -2.13; Rh -0.87 -1.04 -2.13; Rh 1.82 2.07 -4.34; Rh -0.88 -2.62 -4.34; Rh 1.83 0.50 -6.56; Rh 0.48 -1.84 -6.56"}}], "run_times": ["rev-vdW-DF2 single points on a crystal at several volumes in VASP (1 atoms): 361 s on 16 vCPUs (AMD EPYC).", "RPBE single points on a crystal at several volumes in VASP (1 atoms): 28 s on 16 vCPUs (Intel Xeon).", "BEEF-vdW single points on a crystal at several volumes in VASP (1 atoms): 242 s on 16 vCPUs (Intel Xeon).", "r²SCAN+rVV10 single points on a crystal at several volumes in VASP (1 atoms): 82 s on 16 vCPUs (AMD EPYC).", "a search with the learned potential PET-MAD, 4 runs (54 atoms): 51 to 66 s each on 16 vCPUs (AMD EPYC).", "rev-vdW-DF2 relaxation of a slab in VASP, with the learned potential PET-MAD choosing the steps, 7 runs (54 atoms): 1,055 to 3,127 s each on 16 vCPUs (AMD EPYC).", "rev-vdW-DF2 single point on a slab in VASP, with Bader's charges by critic2, 5 runs (54 atoms): 640 to 1,782 s each on 16 vCPUs (AMD EPYC).", "RPBE, BEEF-vdW and r²SCAN+rVV10 single points on a slab in VASP, 4 runs (54 atoms): 2,144 to 4,949 s each on 16 vCPUs (AMD EPYC).", "rev-vdW-DF2 test for spin in VASP, 4 runs (54 atoms): 3,405 to 7,492 s each on 16 vCPUs (AMD EPYC).", "rev-vdW-DF2 relaxation of a molecule, and its single points in four functionals, in VASP, 2 runs (2 atoms): 132 to 278 s each on 16 vCPUs (AMD EPYC, Intel Xeon)."]}